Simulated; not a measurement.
{"formula": "YAlSi", "space_group": "Cmcm", "property": "surface energy and work function", "of": {"face": "(1 3 0)", "termination": "Si, with Y at 0.31 Å beneath it as cut"}, "method": {"name": "r²SCAN on a slab", "program": "dft", "known_error": "In our r²SCAN tests, work functions were 0.2 eV too low on average and up to 0.7 (37 faces of 16 crystals), and five elements' mean surface energies within 21% of measurement; compounds' are untested."}, "notes": ["The surface stress is rough: in our test on one face of a metal, it went from 0.8 to 1.9 N/m with the mesh and the thickness.", "The cut breaks 17.7 Y–Al (3.17 to 3.46 Å), 8.9 Al–Si (2.65 Å), 8.9 Y–Si (2.92 to 3.03 Å) and 4.4 Y–Y (3.66 Å) bonds per nm², for the two new faces together.", "The slab is bare and stoichiometric. A learned potential (PET-OMat) chose its cut and starting positions, from which r²SCAN relaxed it. A reconstruction may have been missed, and no other thickness was tried."], "structure": {"cell": {"a": 3.986, "b": 10.328, "c": 5.709}, "sites": [["Y", "4c", 0, 0.3052, 0.25], ["Al", "4a", 0, 0, 0], ["Si", "4c", 0, 0.5985, 0.25]], "relaxed_in": "r²SCAN", "starting_structure": "a measured one from the Crystallography Open Database", "slab": {"atoms": 30, "thickness_A": 13.0, "surface_cell": {"a": 5.71, "b": 7.9, "gamma": 90.0}}}, "values": {"surface_energy_J_per_m2": 1.1, "work_function_eV": 3.92, "tensile_surface_stress_averaged_over_directions_N_per_m": 1.6, "outer_atoms_move_out_from_slab_middle_A": {"Si": 0.01}}, "ground_state": {"method": "r²SCAN", "program": "dft", "energy_above_hull_meV_per_atom": 0, "magnetic_order": "none"}, "run_times": {"this_property": ["The learned potential PET-OMat, first guess at the structure, which DFT may not use (6 atoms): 8 s on 4 vCPUs (AMD EPYC).", "The learned potential PET-OMat, screening and relaxations of candidate slabs, 3 runs (at most 112 atoms): from 29 s (1 face) to 94 s (13 faces) on 16 vCPUs (Intel Xeon), summing to 2.6 min.", "r²SCAN relaxation in a fixed cell, 5 runs (cell with vacuum): from 94 s (18 atoms, 70 k-points, 5 steps) to 3.0 min (36 atoms, 35 k-points, 5 steps) on 16 vCPUs, summing to 11 min.", "r²SCAN single point, 10 runs: from 9 s (6 atoms, 2,352 k-points) to 59 s (36 atoms, 84 k-points, cell with vacuum) on 16 vCPUs, summing to 4.5 min.", "Together these used 4.8 vCPU-hours.", "These runs were for 5 cuts of its faces together."]}}